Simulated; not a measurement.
{"formula": "AgSiF5", "space_group": "C2/c", "property": "relaxed structure and formation energy", "method": {"name": "r²SCAN", "program": "dft", "known_error": "On oxides and halides in our tests, it missed measured formation enthalpies by 0.07 eV per atom and volumes by 1% on average. Its competing phases and elements may have used any of our builds. Put on one zero, their energies agreed within 0.13 meV per atom in nine of ten, but about one magnetic run in fifty ended in another state."}, "notes": ["The hull is built from a list of measured and predicted phases of these elements, in the same method. Most of those were relaxed by a learned potential and then loosely by DFT, which in a few left the potential's cell as it was.", "In our tests the cohesive energies of 22 transition metals missed by 0.4 eV per atom on average, and a compound carries its elements' errors in proportion.", "A label such as F1 counts that element's sites, in the structure's order.", "The formation energy is relative to fcc Ag, diamond Si and F₂ molecules.", "Our list of phases has no other structure of this formula, so none was compared.", "r²SCAN puts Cu's and Ag's filled d levels too high, so such a compound's gap is typically 1 to 2 eV too narrow, and can close."], "structure": {"cell": {"a": 8.419, "b": 6.61, "c": 7.034, "beta": 112.15}, "sites": [["Ag", "4e", 0, 0.4816, 0.25], ["Si", "4a", 0, 0, 0], ["F", "4e", 0, 0.053, 0.25], ["F", "8f", 0.0684, 0.2349, -0.0064], ["F", "8f", 0.1998, 0.0803, 0.6046]], "relaxed_in": "r²SCAN", "before_relaxation": {"source": "a calculated one from the Alexandria database", "space_group": "C2/c", "cell": {"a": 8.615, "b": 6.857, "c": 7.23, "beta": 112.37}, "sites": [["Ag", "4e", 0, 0.4896, 0.25], ["Si", "4a", 0, 0, 0], ["F", "4e", 0, 0.0315, 0.25], ["F", "8f", 0.0527, 0.2371, 0.0017], ["F", "8f", 0.2027, 0.0617, 0.5983]]}}, "values": {"formation_energy_eV_per_atom": -2.752, "energy_above_hull_meV_per_atom": 40, "cohesive_energy_eV_per_atom": 4.46, "band_gap_eV": 3.49, "gap_is_direct": false, "least_direct_gap_eV": 3.5, "density_g_per_cm3": 4.23, "volume_Å3_per_atom": 12.95, "magnetic_order": "none", "dimensions_of_bonding": 3, "is_polar": false, "nearest_neighbours_Å": {"Si–F": 1.65, "Ag–F": 2.38}, "neighbours": {"Ag": "7 F at 2.38 to 2.83 Å", "Si": "6 F (2 at 1.65, 2 at 1.66 and 2 at 1.79 Å) [SiF₆ octahedron]", "F1": "2 Si at 1.79 Å (157° apart) and 1 Ag at 2.83 Å", "F2": "1 Si at 1.66 Å and 2 Ag at 2.46 and 2.65 Å", "F3": "1 Si at 1.65 Å and 1 Ag at 2.38 Å (Si–F–Ag 151°)"}, "shortest_distances_of_other_pairs_Å": {"Si–Si": 3.52, "Ag–Ag": 3.53, "Ag–Si": 3.64}, "lowest_mixture_of_other_formulas": [{"formula": "Ag2SiF6", "space_group": "C2/m", "share_of_atoms": 0.643, "formation_energy_eV_per_atom": -2.465, "structure_is_from": "Alexandria"}, {"formula": "SiF4", "space_group": "I-43m", "share_of_atoms": 0.357, "formation_energy_eV_per_atom": -3.381, "structure_is_from": "the Materials Project"}], "energy_above_that_mixture_meV_per_atom": 40}, "notes_on_the_results": {"notes": ["DFT reaches this structure both by itself and after a learned potential has taken the relaxation's first steps. No distortion of lower symmetry was looked for, except any that an order of spins or orbitals brings, so the crystal may be unstable against one.", "Through its 7 F, Ag shares edges with 2 Ag and 2 Si, and corners with 4 Si. Through its 6 F, Si shares edges with 2 Ag, and corners with 4 Ag and 2 Si (Si–F–Si 157°).", "No moments survive from a start with parallel spins.", "The band gap is indirect, from a point near k = (0.75, 0, −0.15) to Γ. The least direct gap lies at Γ. Here k is in the reciprocal axes of the conventional cell."]}, "run_times": {"relaxation_and_ground_state": ["The learned potential PET-MAD, first guess at the structure, which DFT may not use (14 atoms): 15 s on 4 vCPUs (AMD EPYC).", "r²SCAN single point, 2 runs (14 atoms, spin-polarised): 11 s (48 k-points) and 13 s (60 k-points) on 4 vCPUs (AMD EPYC).", "r²SCAN single point (14 atoms, 245 k-points): 8 s on 16 vCPUs (AMD EPYC).", "r²SCAN relaxation (14 atoms, 60 k-points, 6 steps): 10 s on 16 vCPUs (AMD EPYC).", "r²SCAN relaxation (14 atoms, 32 k-points, 7 steps): 13 s on 4 vCPUs (AMD EPYC).", "r²SCAN single point with band energies (14 atoms, 60 k-points, bands at 114 k-points): 17 s on 16 vCPUs (AMD EPYC).", "r²SCAN single point with band energies (14 atoms, 60 k-points, bands at 15 k-points): 9 s on 4 vCPUs (AMD EPYC).", "Together these used 13 vCPU-minutes."]}}